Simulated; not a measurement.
{"formula": "ZrS2", "space_group": "P6_3mc", "property": "point defect", "of": {"defect": "Zr vacancy"}, "method": {"name": "r²SCAN+rVV10 supercell at one k-point, searched from several starting structures in PBEsol, corrected for its size, and set against HSE06's band edges", "program": "VASP 6.6.1, with our DFT code for the band edges and the permittivity, and pydefect 0.10.1 for the correction"}, "notes": ["Charges from +2 to −4 were calculated, in a supercell of 54 atoms whose images lie 11.0 Å apart. There, at one mean-value k-point, away from Γ, VASP relaxed 49 defect structures with PBEsol, and then, with r²SCAN+rVV10, the best at each charge that the defect held. A relaxation stops, often at its first step in the second functional, once it is predicted to gain under 4 meV more in the first or 8 meV in the second, and that gain is counted. One that runs out of steps may have up to 50 meV left. The size correction (after Kumagai and Oba) uses a static permittivity of 5 to 43 by axis.", "The remaining notes are on the crystal's structure and ground state.", "The gap in r²SCAN+rVV10 is typically 20 to 30% too narrow, by our tests."], "caution": "Some of these results are doubtful; see the notes after them.", "values": {"host_band_gap_eV": 1.78, "stable_charges": [2, 0, -2, -4], "transition_levels": [{"charges": "+2/0", "above_valence_band_eV": 0.41, "below_conduction_band_eV": 1.37}, {"charges": "0/-2", "above_valence_band_eV": 1.18, "below_conduction_band_eV": 0.6}, {"charges": "-2/-4", "above_valence_band_eV": 1.56, "below_conduction_band_eV": 0.22}], "formation_energy_with_fermi_level_at_valence_band_top_eV": {"+2": 2.4, "+1": 3.01, "0": 3.23, "-1": 4.79, "-2": 5.59, "-3": 7.68, "-4": 8.73}, "formation_energy_with_fermi_level_in_mid_gap_eV": 3.23, "growth_for_these_energies": {"favours_the_defect": "most", "chemical_potentials_from_elements_at_0_K_eV": {"Zr": -4.61}, "in_equilibrium_with": ["solid ZrS₃ from the Materials Project"]}, "opposite_growth": {"chemical_potentials_from_elements_at_0_K_eV": {"Zr": -2.84}, "in_equilibrium_with": ["solid Zr₅S₈ (structure by analogy)"], "adds_to_formation_energy_eV": 1.77}, "capture_of_a_carrier": {"charge_before": -1, "captures": "electron", "zero_phonon_line_eV": 0.98, "relaxation_energy_eV": 0.32, "mean_phonon_energy_meV": 29, "huang_rhys_factor": 11.3, "classical_barrier_to_nonradiative_capture_eV": 0.33, "emission_peak_if_radiative_eV": 0.66, "emission_width_at_300_K_eV": 0.32}}, "structure": {"cell": {"a": 3.677, "c": 11.854}, "sites": [["Zr", "2b", "1/3", "2/3", 0], ["S", "2a", 0, 0, 0.1216], ["S", "2b", "1/3", "2/3", 0.3785]], "relaxed_in": "r²SCAN+rVV10", "starting_structure": "a calculated one from the Open Quantum Materials Database"}, "ground_state": {"method": "r²SCAN+rVV10", "program": "our DFT code", "energy_above_hull_meV_per_atom": 0, "magnetic_order": "none"}, "notes_on_the_results": {"notes": ["Aligned by the mean electrostatic potential, HSE06's valence-band top lies 0.31 eV below r²SCAN+rVV10's, and its conduction-band bottom 0.19 eV above r²SCAN+rVV10's, whose gap is 1.29 eV with the supercell's settings. Unless it is said below, a deep level stays put while those edges move, so its depth changes by that edge's shift.", "The level (+2/0) takes more than one electron at once (negative U), and there the charge +1 lies 0.19 eV higher. The level (0/−2) takes more than one electron at once (negative U), and there the charge −1 lies 0.38 eV higher. The level (−2/−4) takes more than one electron at once (negative U), and there the charge −3 lies 0.52 eV higher.", "At a charge of −4, its 6 nearest S (at first 2.57 Å away) move about 0.1 Å outwards. At a charge of −2, its 6 nearest S (at first 2.57 Å away) move by up to 0.3 Å outwards and 0.7 Å inwards, and two S have formed a bond of 2.10 Å. At a charge of 0, one S atom nearby moves 2.0 Å towards the site, and then has 2 S at 2.10 Å. At a charge of +2, one S atom nearby moves 2.9 Å, into the empty site, and then has 3 S at 2.12 to 2.16 Å.", "At a charge of −1 the defect can capture an electron from the conduction-band bottom, which frees 0.98 eV. The atoms then move, by 2.3 amu^½ Å in mass-weighted distance, and give 0.32 eV to phonons, so the emission peaks at 0.66 eV. Of that relaxation, 0.16 eV is the correction for the cell's size, mostly for the ions' polarisation beyond it. The motion and its forces are only those within the cell. By the forces that set off that motion, the phonons' mean energy is 29 meV, and so the Huang–Rhys factor is 11. That makes the band 0.23 eV wide at half its height in the cold, and 0.32 eV at 300 K. The two states' parabolas cross 0.33 eV up, which is the classical barrier to capture without light. Any error in HSE06's gap passes into these energies. This capture is at the level (−1/−2), 0.80 eV above the valence-band top and 0.98 eV below the conduction-band bottom. That isn't among the levels above, since the state at a charge of −1 misses being stable by 0.38 eV where it comes nearest. In that state, with one unpaired electron and 61% of the atoms' spin on two S, its 6 nearest S (at first 2.57 Å away) move by up to 0.3 Å outwards and 0.7 Å inwards, and two S have formed a bond of 2.09 Å. Stiff modes rule the phonons' mean energy, so the Huang–Rhys factor is a lower bound. In our tests in GaN, this method's emission peaks were 0.15 to 0.9 eV too low.", "At a charge of −2 or above, the vacancy's holes can bond the anions around it in many ways. So further starting structures brought those anions together, or moved one towards the empty site. The most promising new structures, if any, were also relaxed in r²SCAN+rVV10, and count where it finds them clearly lower. A still lower one isn't ruled out. That near the conduction-band bottom, and at so high a charge, (−2/−4) may not lie in the gap at all, given the error of the correction for the cell's size. Not every starting structure settled in the search for a distortion that traps a hole at a charge of −4, so a lower state at a charge of −3 may have been missed.", "The size correction reaches 1.7 eV, so the energy at a charge of −4 is less sure. At a charge of +2 it has in effect become S on Zr's site beside a vacancy of S. No barrier to that change was calculated, so a plain vacancy may persist, with other levels. Only the nearest neighbours are listed, so longer bonds may be left out."], "on_the_method": {"known_error": "This sort of defect wasn't checked systematically, but donors' levels deeper than 0.1 eV were 0.4 eV from measured ones on average, and anion vacancies' 0.6 eV; formation energies were 0.5 eV off for Schottky and Frenkel pairs, nearly all in halides, and a like calculation of neutral oxygen vacancies was 0.8 eV off."}}, "run_times": {"this_property": ["Our DFT code, r²SCAN single point, 2 runs (6 atoms): 6 s (72 k-points) and 8 s (400 k-points) on 4 vCPUs (AMD EPYC).", "Our DFT code, r²SCAN single point with band energies, 4 runs (6 atoms): from 6 s (72 k-points, bands at 24 k-points) to 9 s (72 k-points, bands at 64 k-points) on 4 vCPUs (AMD EPYC), summing to 30 s.", "Our DFT code, HSE06 single point with band energies (6 atoms, 192 k-points, bands at 1 k-point): 22 s on 16 vCPUs (AMD EPYC).", "Our DFT code, r²SCAN DFPT Γ-point phonons, permittivity and Born charges with their ground state (6 atoms, 192 k-points, 576-point k-mesh for the density and further k-points of its own for the field's response): 22 s on 16 vCPUs (AMD EPYC).", "pydefect, finite-size charge corrections, 45 runs: 2 to 4 s each on 4 vCPUs, summing to 1.7 min.", "Its runs, timed or not, include those on the perfect crystal, and any on an element, but not those behind its hull of competing phases."]}}